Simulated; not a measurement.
{"series": "Ions by the loss of X from Rh(C4H6)X, in the gas", "what_changes": "the ligand X", "about": "These values are gathered from the members' own records, and the series may have further members that aren't given here. A pair of members is compared in the methods that have both. The methods disagree on it if two put it in opposite orders, each by more than any stated margin, and it's otherwise too close to tell if one is within that margin. Signs are counted likewise. A percentage is null where the mean size is within the margin. Agreement between methods doesn't show that they're right.", "quantities": [{"quantity": "the threshold at 0 K of dissociative attachment, with the electron on what is lost, in eV", "methods_and_checks": ["A threshold is the least energy that an electron has to bring for the parts at rest, with no barrier or resonance calculated, and a negative one means that the step gives out energy. Single points in PySCF, in a triple-zeta basis with diffuse functions (quadruple zeta for CCSD(T)), on ωB97X-D3(BJ) structures, with a shared spin–orbit shift and, unless the value is vertical, zero-point energy. A member may never have been made. Each ion has the lowest form that any start reached. Other isomers weren't searched for, and may lie lower. Thresholds of attachment aren't checked against measurements."], "members": [{"member": "e⁻ + RhCp(C4H6) → Rh(C4H6) + Cp⁻ (X = Cp)", "ωB97M-V": 2.47, "PBE0-D3(BJ)": 2.59, "r²SCAN-D4": 2.72, "B2GP-PLYP-D3(BJ)": 2.98}, {"member": "e⁻ + Rh(MeCp)(C4H6) → Rh(C4H6) + MeCp⁻ (X = MeCp, methylcyclopentadienyl)", "ωB97M-V": 2.63, "PBE0-D3(BJ)": 2.74, "r²SCAN-D4": 2.85, "B2GP-PLYP-D3(BJ)": 3.16}, {"member": "e⁻ + Rh(acac)(C4H6) → Rh(C4H6) + acac⁻ (X = acac, acetylacetonato)", "ωB97M-V": 1.52, "PBE0-D3(BJ)": 1.6, "r²SCAN-D4": 1.85, "B2GP-PLYP-D3(BJ)": 1.88}], "agreement": {"margin": 0.05, "all methods": {"on_each_member's_sign": {"agree": 3, "disagree": 0}, "on_each_pair's_order": {"agree": 3, "disagree": 0}}, "PBE0-D3(BJ) against ωB97M-V": {"on_each_member's_sign": {"agree": 3, "disagree": 0}, "on_each_pair's_order": {"agree": 3, "disagree": 0}, "mean_difference": 0.103, "mean_absolute_difference_as_percent_of_the_mean_size": 4.7, "mean_absolute_difference_in_changes_between_members_as_percent_of_their_mean_size": 3.6}, "r²SCAN-D4 against ωB97M-V": {"on_each_member's_sign": {"agree": 3, "disagree": 0}, "on_each_pair's_order": {"agree": 3, "disagree": 0}, "mean_difference": 0.267, "mean_absolute_difference_as_percent_of_the_mean_size": 12.1, "mean_absolute_difference_in_changes_between_members_as_percent_of_their_mean_size": 9.9}, "B2GP-PLYP-D3(BJ) against ωB97M-V": {"on_each_member's_sign": {"agree": 3, "disagree": 0}, "on_each_pair's_order": {"agree": 3, "disagree": 0}, "mean_difference": 0.467, "mean_absolute_difference_as_percent_of_the_mean_size": 21.1, "mean_absolute_difference_in_changes_between_members_as_percent_of_their_mean_size": 15.3}}}, {"quantity": "the threshold at 0 K of dissociative ionisation, in eV", "methods_and_checks": ["A threshold is the least energy that an electron has to bring for the parts at rest, with no barrier or resonance calculated, and a negative one means that the step gives out energy. Single points in PySCF, in a triple-zeta basis with diffuse functions (quadruple zeta for CCSD(T)), on ωB97X-D3(BJ) structures, with a shared spin–orbit shift and, unless the value is vertical, zero-point energy. A member may never have been made. Each ion has the lowest form that any start reached. Other isomers weren't searched for, and may lie lower. The check that follows covers only the members that are marked as within it. On 16 measured thresholds of dissociative ionisation (of halomethanes, three hydrides and three carbonyls), ωB97M-V is off by a mean of 0.25 eV (2.1%), which passes the limit of 3% that was set beforehand, as do its trends."], "members": [{"member": "e⁻ + RhCp(C4H6) → Rh(C4H6)⁺ + Cp + 2 e⁻ (X = Cp)", "ωB97M-V": 10.48, "PBE0-D3(BJ)": 10.52, "r²SCAN-D4": 10.57, "B2GP-PLYP-D3(BJ)": 10.84}, {"member": "e⁻ + Rh(MeCp)(C4H6) → Rh(C4H6)⁺ + MeCp + 2 e⁻ (X = MeCp, methylcyclopentadienyl)", "ωB97M-V": 10.45, "PBE0-D3(BJ)": 10.48, "r²SCAN-D4": 10.52, "B2GP-PLYP-D3(BJ)": 10.83}, {"member": "e⁻ + Rh(acac)(C4H6) → Rh(C4H6)⁺ + acac + 2 e⁻ (X = acac, acetylacetonato)", "ωB97M-V": 10.45, "PBE0-D3(BJ)": 10.48, "r²SCAN-D4": 10.72, "B2GP-PLYP-D3(BJ)": 10.71}], "agreement": {"margin": 0.05, "all methods": {"on_each_member's_sign": {"agree": 3, "disagree": 0}, "on_each_pair's_order": {"agree": 0, "disagree": 2, "too_close_to_tell": 1}}, "PBE0-D3(BJ) against ωB97M-V": {"on_each_member's_sign": {"agree": 3, "disagree": 0}, "on_each_pair's_order": {"agree": 0, "disagree": 0, "too_close_to_tell": 3}, "mean_difference": 0.0333, "mean_absolute_difference_as_percent_of_the_mean_size": 0.3, "mean_absolute_difference_in_changes_between_members_as_percent_of_their_mean_size": null}, "r²SCAN-D4 against ωB97M-V": {"on_each_member's_sign": {"agree": 3, "disagree": 0}, "on_each_pair's_order": {"agree": 0, "disagree": 0, "too_close_to_tell": 3}, "mean_difference": 0.143, "mean_absolute_difference_as_percent_of_the_mean_size": 1.4, "mean_absolute_difference_in_changes_between_members_as_percent_of_their_mean_size": null}, "B2GP-PLYP-D3(BJ) against ωB97M-V": {"on_each_member's_sign": {"agree": 3, "disagree": 0}, "on_each_pair's_order": {"agree": 0, "disagree": 0, "too_close_to_tell": 3}, "mean_difference": 0.333, "mean_absolute_difference_as_percent_of_the_mean_size": 3.2, "mean_absolute_difference_in_changes_between_members_as_percent_of_their_mean_size": null}}}, {"quantity": "the threshold at 0 K of dissociative attachment, with the electron on what remains, in eV", "methods_and_checks": ["A threshold is the least energy that an electron has to bring for the parts at rest, with no barrier or resonance calculated, and a negative one means that the step gives out energy. Single points in PySCF, in a triple-zeta basis with diffuse functions (quadruple zeta for CCSD(T)), on ωB97X-D3(BJ) structures, with a shared spin–orbit shift and, unless the value is vertical, zero-point energy. A member may never have been made. Each ion has the lowest form that any start reached. Other isomers weren't searched for, and may lie lower. Thresholds of attachment aren't checked against measurements."], "members": [{"member": "e⁻ + RhCp(C4H6) → Rh(C4H6)⁻ + Cp (X = Cp)", "note": "The methods disagree on the spin of Rh(C4H6)⁻: the triplet is lower in PBE0-D3(BJ) and r²SCAN-D4, by up to 0.14 eV. The relaxed Rh(C4H6)⁻ is taken as the singlet in every method.", "ωB97M-V": 3.86, "PBE0-D3(BJ)": 3.92, "r²SCAN-D4": 3.88, "B2GP-PLYP-D3(BJ)": 4.01}, {"member": "e⁻ + Rh(MeCp)(C4H6) → Rh(C4H6)⁻ + MeCp (X = MeCp, methylcyclopentadienyl)", "note": "The methods disagree on the spin of Rh(C4H6)⁻: the triplet is lower in PBE0-D3(BJ) and r²SCAN-D4, by up to 0.14 eV. The relaxed Rh(C4H6)⁻ is taken as the singlet in every method.", "ωB97M-V": 3.84, "PBE0-D3(BJ)": 3.88, "r²SCAN-D4": 3.83, "B2GP-PLYP-D3(BJ)": 4.0}, {"member": "e⁻ + Rh(acac)(C4H6) → Rh(C4H6)⁻ + acac (X = acac, acetylacetonato)", "note": "The methods disagree on the spin of Rh(C4H6)⁻: the triplet is lower in PBE0-D3(BJ) and r²SCAN-D4, by up to 0.14 eV. The relaxed Rh(C4H6)⁻ is taken as the singlet in every method.", "ωB97M-V": 3.84, "PBE0-D3(BJ)": 3.88, "r²SCAN-D4": 4.03, "B2GP-PLYP-D3(BJ)": 3.88}], "agreement": {"margin": 0.05, "all methods": {"on_each_member's_sign": {"agree": 3, "disagree": 0}, "on_each_pair's_order": {"agree": 0, "disagree": 2, "too_close_to_tell": 1}}, "PBE0-D3(BJ) against ωB97M-V": {"on_each_member's_sign": {"agree": 3, "disagree": 0}, "on_each_pair's_order": {"agree": 0, "disagree": 0, "too_close_to_tell": 3}, "mean_difference": 0.0467, "mean_absolute_difference_as_percent_of_the_mean_size": 1.2, "mean_absolute_difference_in_changes_between_members_as_percent_of_their_mean_size": null}, "r²SCAN-D4 against ωB97M-V": {"on_each_member's_sign": {"agree": 3, "disagree": 0}, "on_each_pair's_order": {"agree": 0, "disagree": 0, "too_close_to_tell": 3}, "mean_difference": 0.0667, "mean_absolute_difference_as_percent_of_the_mean_size": 1.9, "mean_absolute_difference_in_changes_between_members_as_percent_of_their_mean_size": null}, "B2GP-PLYP-D3(BJ) against ωB97M-V": {"on_each_member's_sign": {"agree": 3, "disagree": 0}, "on_each_pair's_order": {"agree": 0, "disagree": 0, "too_close_to_tell": 3}, "mean_difference": 0.117, "mean_absolute_difference_as_percent_of_the_mean_size": 3.0, "mean_absolute_difference_in_changes_between_members_as_percent_of_their_mean_size": null}}}]}